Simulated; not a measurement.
{"formula": "Cu2FeSiSe4", "space_group": "I-42m", "property": "electronic permittivity and Born charges", "method": {"name": "HSE06 perturbation theory, with the ions held, on the structure from r²SCAN, in its magnetic order and averaged over that order's domains", "program": "dft", "known_error": "In our tests of HSE06 on 15 magnetic insulators, beside four in which it gave no value or didn't finish, the electronic permittivity was typically 6% from the measured one, and no crystal's mean error was much over 10%, except in two compounds of Eu, whose values were 20 and 51% too high."}, "notes": ["The structure's stability wasn't tested in HSE06.", "The remaining notes are on the crystal's structure and ground state.", "r²SCAN can choose the wrong magnetic order, or give one to a crystal that really has none."], "caution": "Some of these results are doubtful; see the notes after them.", "structure": {"cell": {"a": 5.563, "c": 10.885}, "sites": [["Cu", "4d", 0, 0.5, 0.25], ["Fe", "2a", 0, 0, 0], ["Si", "2b", 0, 0, 0.5], ["Se", "8i", 0.2384, 0.2384, 0.3758]], "relaxed_in": "r²SCAN", "starting_structure": "a calculated one from the Materials Project"}, "values": {"electronic_permittivity": null, "refractive_index": null, "principal_refractive_indices": null, "birefringence": null, "reflectance_below_the_gap": null, "electronic_polarisability_Å3_per_formula_unit": null, "electronic_permittivity_tensor": null, "born_charges_e": null}, "ground_state": {"method": "r²SCAN", "program": "dft", "energy_above_hull_meV_per_atom": 19, "magnetic_order": "antiferromagnetic"}, "notes_on_the_results": {"notes": ["The numbers that follow are only as calculated, and are too unsure to count as results. The response to a field didn't converge with the k-points of our usual mesh, and a run on a finer one gave no result.", "Electronic permittivity ε∞, with the ions held: 7.09 in the plane of a and b and 7.32 along c, with a mean of 7.17. Well below the gap and above the vibrations, the mean gives a refractive index of 2.677, and the birefringence is 0.042, with the higher index for a field along c.", "Born charges in e, as means over directions: Cu +0.81, Fe +1.87 (principal values +1.58, +2.02 and +2.02), Si +2.56, Se −1.51 (principal values −2.16, −1.38 and −0.99).", "Where the gap without exact exchange is narrow or closed, as it is here, HSE06's electronic permittivity can be far off.", "The remaining notes are on the crystal's structure and ground state.", "Without a U, the gap in r²SCAN of a compound with moments on an open d shell can be several times too narrow."]}, "run_times": {"this_property": ["HSE06 single point (16 atoms, 30 k-points, spin-polarised): 98 s on 16 vCPUs (AMD EPYC).", "HSE06 DFPT permittivity and Born charges with their ground state (16 atoms, 30 k-points, spin-polarised): 85 min on 32 vCPUs (AMD EPYC).", "PBEsol+U single point, 4 runs (16 atoms, spin-polarised): from 15 s (30 k-points) to 48 s (25 k-points, light settings) on 4 vCPUs, summing to 2.2 min.", "PBEsol+U single point (16 atoms, 120 k-points, spin-polarised): 31 s on 16 vCPUs (AMD EPYC).", "PBEsol+U search for the lowest filling of the orbitals, 2 runs (16 atoms, 15 k-points, spin-polarised, light settings): 43 to 94 s each on 4 vCPUs.", "PBEsol+U single point with band energies, 3 runs (16 atoms, 120 k-points, spin-polarised): from 20 s (bands at 15 k-points) to 75 s (bands at 141 k-points) on 16 vCPUs (AMD EPYC), summing to 2.0 min.", "HSE06 DFPT permittivity and Born charges with their ground state, unfinished (16 atoms, 120 k-points, spin-polarised): 10 h on 32 vCPUs (AMD EPYC).", "Together these used 382 vCPU-hours."]}}